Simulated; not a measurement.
{"formula": "Zr4C3O", "space_group": "Cmmm", "property": "surface energy and work function", "of": {"face": "(0 1 0)", "terminations": ["Zr2CO, with Zr2C2 at 2.34 Å beneath it as cut", "Zr2C2, with Zr2CO at 2.34 Å beneath it as cut"]}, "method": {"name": "r²SCAN on a slab", "program": "dft", "known_error": "In our r²SCAN tests, work functions were 0.2 eV too low on average and up to 0.7 (37 faces of 16 crystals), and five elements' mean surface energies within 21% of measurement; compounds' are untested."}, "notes": ["The surface stress is rough: in our test on one face of a metal, it went from 0.8 to 1.9 N/m with the mesh and the thickness.", "The cut breaks 13.7 Zr–C (2.31 to 2.34 Å) and 4.6 Zr–O (2.36 Å) bonds per nm², for the two new faces together.", "The slab's two sides differ, so its energy and stress are their means, and any pair of numbers is in the order of the terminations.", "The slab is bare and stoichiometric. A learned potential (PET-OMat) chose its cut and starting positions, from which r²SCAN relaxed it, with its middle held. A reconstruction may have been missed, and no other thickness was tried."], "structure": {"cell": {"a": 6.642, "b": 9.347, "c": 3.306}, "sites": [["Zr", "4g", 0.2611, 0, 0], ["Zr", "4j", 0, 0.2528, 0.5], ["C", "2c", 0.5, 0, 0.5], ["C", "4e", 0.25, 0.25, 0], ["O", "2d", 0, 0, 0.5]], "relaxed_in": "r²SCAN", "starting_structure": "a calculated one from the Alexandria database", "slab": {"atoms": 24, "thickness_A": 14.0, "surface_cell": {"a": 3.31, "b": 6.64, "gamma": 90.0}}}, "values": {"mean_surface_energy_J_per_m2": 1.65, "work_function_eV": [2.35, 3.24], "mean_tensile_surface_stress_averaged_over_directions_N_per_m": 2.8, "outer_atoms_move_out_from_slab_middle_A": [{"O": 0.01, "Zr": -0.13, "C": 0.01}, {"Zr": -0.08, "C": -0.02}]}, "ground_state": {"method": "r²SCAN", "program": "dft", "energy_above_hull_meV_per_atom": 6, "magnetic_order": "none"}, "run_times": {"this_property": ["The learned potential PET-OMat, first guess at the structure, which DFT may not use (8 atoms): 9 s on 4 vCPUs (AMD EPYC).", "The learned potential PET-OMat, screening and relaxations of candidate slabs, 3 runs (at most 112 atoms): from 19 s (1 face) to 93 s (13 faces) on 16 vCPUs, summing to 2.7 min.", "r²SCAN relaxation in a fixed cell, 3 runs (cell with vacuum): from 28 s (24 atoms, 66 k-points, 5 steps) to 56 s (48 atoms, 42 k-points, 5 steps) on 16 vCPUs (AMD EPYC), summing to 2.0 min.", "r²SCAN single point, 6 runs: from 13 s (8 atoms, 2,268 k-points) to 66 s (48 atoms, 90 k-points, cell with vacuum) on 16 vCPUs (AMD EPYC), summing to 3.1 min.", "Together these used 2.1 vCPU-hours.", "These runs were for 3 cuts of its faces together."]}}